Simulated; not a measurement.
{"formula": "Li2TlTaS4", "space_group": "I-42m", "property": "relaxed structure and formation energy", "method": {"name": "r²SCAN", "program": "our DFT code", "known_error": "On compounds other than oxides and halides in our tests, it missed measured formation enthalpies by 0.06 eV per atom and volumes by 1.6% on average. Its competing phases and elements may have used any of our builds. Put on one zero, their energies agreed within 0.13 meV per atom in nine of ten, but about one magnetic run in fifty ended in another state."}, "notes": ["A learned potential took the relaxation's first steps, and DFT finished it. No distortion of lower symmetry was looked for, except any that an order of spins or orbitals brings, so the crystal may be unstable against one.", "The values with spin–orbit coupling rest on a further run, with no atom moved. All the others leave it out. In our tests on six compounds, our DFT code and VASP differed by 0.01 eV per atom on average in the coupling's effect on the formation energy.", "The hull is built from a list of measured and predicted phases of these elements, in the same method. Most of those were relaxed by a learned potential and then loosely by DFT, which in a few left the potential's cell as it was.", "In our tests the cohesive energies of 22 transition metals missed by 0.4 eV per atom on average, and a compound carries its elements' errors in proportion.", "Without spin–orbit coupling, which lowers free atoms of Tl, Pb, Bi and Po, the cohesive energy is too high.", "The formation energy is relative to bcc Li, hcp Tl, bcc Ta and orthorhombic S₈.", "Our list of phases has no other structure of this formula, so none was compared.", "The gap in r²SCAN is typically 20 to 30% too narrow, by our tests."], "values": {"formation_energy_eV_per_atom": -1.164, "energy_above_hull_meV_per_atom": 34, "cohesive_energy_eV_per_atom": 4.29, "band_gap_eV": 2.35, "gap_is_direct": true, "least_direct_gap_eV": 2.35, "density_g_per_cm3": 4.58, "volume_Å3_per_atom": 23.92, "magnetic_order": "none", "formation_energy_with_spin_orbit_eV_per_atom": -1.143, "band_gap_with_spin_orbit_eV": 2.29, "least_direct_gap_with_spin_orbit_eV": 2.29, "dimensions_of_bonding": 3, "is_polar": false, "nearest_neighbours_Å": {"Ta–S": 2.28, "Li–S": 2.55, "Tl–S": 3.18}, "neighbours": {"Li": "4 S at 2.55 Å [LiS₄, with angles of 96 and 144°]", "Tl": "8 S (4 at 3.18 and 4 at 3.46 Å) [TlS₈ triangular dodecahedron]", "Ta": "4 S at 2.28 Å [TaS₄ tetrahedron]", "S": "1 Ta at 2.28 Å, 2 Li at 2.55 Å and 2 Tl at 3.18 and 3.46 Å"}, "shortest_distances_of_other_pairs_Å": {"Li–Tl": 3.97, "Li–Ta": 3.97}, "lowest_mixture_of_other_formulas": [{"formula": "Li3TaS4", "space_group": "I-43m", "share_of_atoms": 0.667, "formation_energy_eV_per_atom": -1.388, "structure_is_by_analogy": true}, {"formula": "Tl3TaS4", "space_group": "I-43m", "share_of_atoms": 0.333, "formation_energy_eV_per_atom": -0.817, "structure_is_from": "the Materials Project"}], "energy_above_that_mixture_meV_per_atom": 34}, "structure": {"cell": {"a": 6.702, "c": 8.522}, "sites": [["Li", "4d", 0, 0.5, 0.25], ["Tl", "2a", 0, 0, 0], ["Ta", "2b", 0, 0, 0.5], ["S", "8i", 0.1951, 0.1951, 0.3437]], "relaxed_in": "r²SCAN", "before_relaxation": {"source": "a calculated one from the Alexandria database", "space_group": "I-42m", "cell": {"a": 6.713, "c": 8.662}, "sites": [["Li", "4d", 0, 0.5, 0.25], ["Tl", "2a", 0, 0, 0], ["Ta", "2b", 0, 0, 0.5], ["S", "8i", 0.1955, 0.1955, 0.3449]]}}, "notes_on_the_results": {"notes": ["Through its 4 S, Li shares edges with 4 Tl, and corners with 4 Li (Li–S–Li 136°) and 4 Ta. Through its 8 S, Tl shares edges with 8 Li and 2 Ta, and corners with 8 Tl and 4 Ta. Through its 4 S, Ta shares edges with 2 Tl, and corners with 8 Li and 4 Tl.", "No moments survive from a start with parallel spins.", "The band gap is direct, at the zone-boundary point k = (0.5, 0, 0.5). Here k is in the reciprocal axes of the conventional cell."]}, "run_times": {"relaxation_and_ground_state": ["The learned potential PET-MAD, first guess at the structure, which DFT may not use (8 atoms): 15 s on 4 vCPUs (Intel Xeon).", "Our DFT code, r²SCAN single point, 2 runs (8 atoms): 6 s (3×3×3 k-mesh) and 21 s (75 k-points, spin-polarised) on 4 vCPUs (Intel Xeon).", "Our DFT code, r²SCAN relaxation, 2 runs (8 atoms): 18 s (75 k-points, 6 steps) and 25 s (192 k-points, 2 steps) on 4 vCPUs (Intel Xeon).", "Our DFT code, r²SCAN single point with band energies, 3 runs (8 atoms, 75 k-points): from 11 s (bands at 28 k-points) to 16 s (bands at 60 k-points) on 4 vCPUs (Intel Xeon), summing to 42 s.", "Our DFT code, r²SCAN+SOC single point with band energies (8 atoms, 3×3×3 k-mesh, bands at 9 k-points): 13 s on 4 vCPUs (Intel Xeon).", "Together these used 9.3 vCPU-minutes."]}}